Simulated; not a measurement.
{"formula": "CaBiF5", "space_group": "P2_1/c", "property": "orbital make-up of the electronic states", "method": {"name": "r²SCAN, with Löwdin's projections of the states", "program": "our DFT code", "known_error": "In our tests on 61 crystals, our DFT code and VASP agreed within 0.05 eV on a centre and 1 point on a share nine times in ten, but another choice of orbitals often changes a share by 10 to 60% of itself, and typically moves a centre by 0.1 eV, or by 0.3 for an early metal's d and 0.7 for a metal's p."}, "notes": ["Our DFT code projects the states on free atoms' orbitals, made orthogonal by Löwdin's method, and our own script averages over energy, so counts and shares are approximate.", "A shell's centre is the mean energy of the middle 80% of its filled states, over all its element's atoms, and its marks are the means around their 10% and 90% points. Its count includes its share of the bonds, so a formally empty shell has one too.", "What a shell has below the lowest energy that is counted, as in the 2s bands of N, O and F, is left out, so its count can be short.", "Energies are from the valence-band top, and states are counted down to −12 eV, or −17 for Bi 6s. A shell may have gaps between its marks, so its centre is a mean and needn't be a level. Weight in a distant band can pull a mark far out, and the centre too.", "The shares of the highest filled and the lowest empty state are means over any states that are degenerate with them. Those within 0.3 eV can differ, since a flatter band nearby can outweigh that state.", "The rest of the states lies in shells that aren't named, such as most elements' outer s, or in no orbital, as between the atoms. Most metals' empty p shells aren't projected on, so their neighbours' counts and shares take in part of that weight.", "The empty d shell of Ca is projected on for the shares, and not for the counts.", "The d shell of Ca is wide enough to take in part of the neighbours' states, so its weight in the filled states can be too high.", "These states are calculated without spin–orbit coupling, which would split Bi 6p.", "The remaining notes are on the crystal's structure and ground state.", "Without spin–orbit coupling, the gap in r²SCAN of a compound of Pb, Bi or Po can be far wider than the real one, as it is in PbTe and Bi₂Te₃.", "With spin–orbit coupling a gap in r²SCAN is usually too narrow, so it needn't be nearer the real one than the gap without."], "structure": {"cell": {"a": 4.615, "b": 11.413, "c": 7.622, "beta": 91.79}, "sites": [["Ca", "4e", 0.0492, 0.0154, 0.2505], ["Bi", "4e", 0.4474, 0.2459, 0.0343], ["F", "4e", 0.1479, 0.2273, 0.2451], ["F", "4e", 0.1613, 0.0929, 0.525], ["F", "4e", 0.155, 0.094, 0.9789], ["F", "4e", 0.3659, 0.6367, 0.7469], ["F", "4e", 0.3931, 0.6061, 0.2711]], "relaxed_in": "r²SCAN", "starting_structure": "a calculated one from the Alexandria database"}, "values": {"filled_shells": {"Bi 6s": {"electrons_per_atom": 1.8, "centre_eV": -6.88, "lower_mark_eV": -8.6, "upper_mark_eV": -0.3}, "Bi 6p": {"electrons_per_atom": 1.0, "centre_eV": -3.49, "lower_mark_eV": -4.1, "upper_mark_eV": -1.6}, "F 2p": {"electrons_per_atom": 5.7, "centre_eV": -2.18, "lower_mark_eV": -3.8, "upper_mark_eV": -1.1}}, "shares_within_0.3_eV_of_the_valence_band_top_percent": {"F 2p": 73, "Bi 6s": 22, "Bi 6p": 4, "Ca 3d": 1, "the rest": 1}, "shares_within_0.3_eV_of_the_conduction_band_bottom_percent": {"Bi 6p": 71, "F 2p": 14, "Ca 3d": 3, "Bi 6s": 1, "the rest": 12}, "shares_of_the_highest_filled_state_percent": {"F 2p": 72, "Bi 6s": 23, "Bi 6p": 3, "Ca 3d": 1, "the rest": 1}, "shares_of_the_lowest_empty_state_percent": {"Bi 6p": 70, "F 2p": 13, "Ca 3d": 3, "Bi 6s": 1, "the rest": 13}}, "ground_state": {"method": "r²SCAN", "program": "our DFT code", "energy_above_hull_meV_per_atom": 39, "magnetic_order": "none"}, "run_times": {"this_property": ["Our DFT code, r²SCAN single point with density of states, 2 runs (28 atoms, 72 k-points, 480-point k-mesh for the density of states): 61 to 63 s each on 16 vCPUs (AMD EPYC).", "Of these, the runs added for the analysis of the shells (methods run: r²SCAN) used 16 vCPU-minutes.", "Of these, the runs added for the analysis of the band edges (methods run: r²SCAN) used 17 vCPU-minutes.", "A calculation may also rest on runs that weren't added for it."]}}